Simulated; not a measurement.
{"formula": "In2S3", "space_group": "Cm", "property": "Bader charges", "method": {"name": "r²SCAN+rVV10, with Bader's analysis of the density", "program": "our DFT code", "known_error": "In our tests on over 100 crystals, our DFT code's and VASP's mean charges of an element differed by 0.01 e in the median, and by about 0.3 e at most, in perchlorates, where our DFT code's match a calculation with all the electrons."}, "notes": ["Sites are numbered by element in the order of the structure's list, and are given only where an element's atoms differ by 0.05 e or more.", "A Bader charge is not an oxidation state: in a salt it's usually smaller, and in an alloy it also counts how the atoms share the space.", "Our own script averages the atoms' charges, and gives any maximum of the density on a bond between two like atoms of a non-metal or metalloid to those atoms.", "The remaining notes are on the crystal's structure and ground state.", "The gap in r²SCAN+rVV10 is typically 20 to 30% too narrow, by our tests."], "values": {"mean_charges_e": {"In": 1.39, "S": -0.93}, "charges_of_unlike_sites_e": {"S1": -0.87, "S2": -1.06, "S3": -0.86}, "mean_basin_volumes_Å3": {"In": 15.9, "S": 27.3}}, "structure": {"cell": {"a": 6.677, "b": 3.782, "c": 9.303, "beta": 104.37}, "sites": [["In", "2a", 0, 0, 0], ["In", "2a", 0.182, 0, 0.5982], ["S", "2a", 0.3723, 0, 0.1347], ["S", "2a", 0.5312, 0, 0.799], ["S", "2a", 0.8062, 0, 0.4641]], "relaxed_in": "r²SCAN+rVV10", "starting_structure": "a calculated one from the Alexandria database"}, "ground_state": {"method": "r²SCAN+rVV10", "program": "our DFT code", "energy_above_hull_meV_per_atom": 27, "magnetic_order": "none"}, "notes_on_the_results": {"notes": ["The remaining notes are on the crystal's structure and ground state.", "The crystal lies 27 meV per atom above another structure of this formula, a measured one (COD 4000813) in space group I4_1/amd."]}, "run_times": {"this_property": ["Our DFT code, r²SCAN+rVV10 single point with Bader charges (5 atoms, 400 k-points): 26 s on 4 vCPUs (AMD EPYC)."]}}